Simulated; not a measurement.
{"stack_from_the_bottom_up": "Ti(0001) | W(110)", "subject": "The electrical resistance and the adhesion of a clean, sharp join of two conductors, as at the floor of a via in a chip's wiring.", "series": ["Sharp joins with Ti(0001) (what changes is the other conductor, and with it the match of the lattices)", "Sharp joins with W(110) (what changes is the other conductor, and with it the match of the lattices)"], "method": {"structure": "Plane-wave PAW r²SCAN in our DFT code, at 0 K, with a smooth cutoff centred on 450 eV and no spin–orbit coupling. The slab has 146 atoms and 106 Å², with vacuum beyond it and a dipole correction. Its crystals share one plane lattice, at which each bulk was relaxed along the normal. Each lead's outer planes keep that bulk's spacing, and the upper ones move as one block. The rest was relaxed with 8 k-points in the plane and 0.2 eV of Gaussian smearing, with spin. The candidate forms were ranked without spin, and only the lowest few were tried with it.", "search": "The learned potentials PET-MAD-XS and PET-MAD proposed forms, in 450 relaxations and short anneals. Those varied each crystal's translation and twin, and the number of each lead's atoms at its face (by whole formula units), which come from or go to its bulk. 2 of 2 independent searches ended within 0.01 J/m² of PET-MAD's lowest. r²SCAN relaxed 2 forms, and the lowest that kept both leads' crystals whole is given. The faces, their terminations and orientation, and the repeat were chosen, and not searched. The interfaces were kept sharp, so mixing and reaction weren't tried.", "resistance": "Landauer transmission at zero bias between two semi-infinite perfect crystals, from plane-wave PAW DFT in our DFT code, in r²SCAN, PBEsol and LDA, all on one structure. The junction's potential comes from a slab of 291 atoms, with about 15 Å or more of each crystal, k-points that span 38 Å or more, a Gaussian smearing of 0.1 eV and no search for lower electronic states. Each crystal's potential comes from a bulk run of its own. The plane waves fade out smoothly around 360 eV in r²SCAN, 330 eV in PBEsol and 450 eV in LDA. The conductance per area, G, is averaged over the electrons' energies at 300 K, with the atoms at rest, and is summed over 50 inequivalent k-points in r²SCAN, on a fixed mesh of 12×8. With G₁ and G₂ the perfect crystals' ballistic conductances, the specific resistance is 1/G − (1/G₁ + 1/G₂)/2, a formula that takes the arriving electrons' directions to be randomised. G is both spins' sum, as if they mixed freely in the crystals. 1 fΩ m² is 10⁻¹⁵ Ω m².", "adhesion": "The work of adhesion parts two materials. A bare lead is left with a perfect, pure face, for which any atoms come from or go to its bulk. Each half keeps the stack's plane lattice, and was shaken and relaxed by r²SCAN, with no search for reconstructions. The energies are single points with 18 k-points and 0.15 eV of smearing, extrapolated to none, each with a search for lower electronic states, which tries other magnetic orders in r²SCAN only. PBEsol and RPBE use r²SCAN's structures, scaled evenly to their own mean volume of the two leads."}, "checks_and_errors": {"resistance": "This method missed its lab check. On sharp joins of 27 pairs of elemental metals, the main method differed from the resistances measured in cold, mostly sputtered multilayers by a factor of 1.8 on average, with 16 too high, and several off by over threefold. A magnet counted by a quarter of the sum of its two spins' resistances. Without the 4 pairs that mix most in those samples the mean factor was 1.6. Where two pairs' measurements differ by over 75%, it ordered them rightly 83% of the time. Through a layer of h-BN it was many orders of magnitude under the one measurement, whose transferred sheet may not have been in clean contact. We found no usable measurement for a conducting liner, a residue or a compound's join. As a second code, SIESTA with TBtrans repeated 88 of our smaller junctions in PBEsol, on the same structures and by the same formula. Of those, 53 had a liner or residue, and 81 were drawn at random. It gave no result on 2 more. It hadn't finished 2 more. Our DFT code's whole resistance differed from SIESTA's by a median 1.9%, and by at most 17%.", "adhesion": "Works of adhesion missed our lab check, on 12 similar pairs, nearly all with Cu. Clean cells at 0 K differed from the measurements, most of which were made hot, by 99% of their size on average (10 too high).", "our_tests_of_these_stacks": "In 12 stacks, longer leads with refined k-points moved the resistance by under 4%, but by 9% through graphene. In eight, denser k-points moved the work by under 1%. Relaxing 4 Å more of each lead moved the work by up to 3%, and the resistance by up to 4% in six joins and by 5, 9 and 21% through three crystalline films. In 12 joins drawn at random, a search of twice the effort from another seed found a form over 0.01 J/m² lower once, by 0.02 J/m². Another orientation can change both values far more.", "limits": "A real join is often rough, mixed or contaminated. A small repeat has no widely spaced misfit dislocations, and fixes the crystals' orientation and strain."}, "layers_in_r²SCAN": {"lower Ti": {"crystal": "hcp", "surface_cells": 14, "principal_strains_in_the_plane_percent": [1.0, 0.0], "strain_along_the_normal_percent": -0.4}, "upper W": {"crystal": "bcc", "surface_cells": 15, "principal_strains_in_the_plane_percent": [0.0, -1.0], "strain_along_the_normal_percent": 0.4, "least_angle_between_its_closest_rows_and_those_of_the_crystal_below_deg": 0}, "atoms_added_to_the_lower_and_the_upper_lead's_perfect_face": [1, 0]}, "resistance": {"by_method": {"r²SCAN": {"specific_resistance_fOhm_m2": 2.84, "conductance_per_fOhm_m2": 0.2389, "perfect_crystal's_ballistic_conductance_per_fOhm_m2": {"lower Ti": 0.687, "upper W": 0.811}, "percent_of_channels_reflected": {"lower Ti": 65.3, "upper W": 70.5}, "percent_that_must_reflect_for_want_of_a_channel_at_the_same_wavevector_of_this_cell": {"lower Ti": 9.0, "upper W": 23.0}, "specific_resistance_by_spin_fOhm_m2": {"up": 5.12, "down": 6.31}, "change_in_the_resistance_on_every_other_k_point_percent": -1.9}, "PBEsol": {"specific_resistance_fOhm_m2": 2.72, "conductance_per_fOhm_m2": 0.2509, "perfect_crystal's_ballistic_conductance_per_fOhm_m2": {"lower Ti": 0.712, "upper W": 0.889}, "percent_of_channels_reflected": {"lower Ti": 64.8, "upper W": 71.8}, "percent_that_must_reflect_for_want_of_a_channel_at_the_same_wavevector_of_this_cell": {"lower Ti": 6.0, "upper W": 25.0}, "specific_resistance_by_spin_fOhm_m2": {"up": 5.44, "down": 5.44}, "change_in_the_resistance_on_every_other_k_point_percent": -0.9}, "LDA": {"specific_resistance_fOhm_m2": 2.68, "conductance_per_fOhm_m2": 0.2556, "perfect_crystal's_ballistic_conductance_per_fOhm_m2": {"lower Ti": 0.719, "upper W": 0.931}, "percent_of_channels_reflected": {"lower Ti": 64.4, "upper W": 72.5}, "percent_that_must_reflect_for_want_of_a_channel_at_the_same_wavevector_of_this_cell": {"lower Ti": 7.0, "upper W": 28.0}, "specific_resistance_by_spin_fOhm_m2": {"up": 5.39, "down": 5.39}, "change_in_the_resistance_on_every_other_k_point_percent": -0.5}}, "range_across_methods_as_percent_of_their_mean": 5.9, "what_it_adds_to_a_via_of_10_by_10_nm_in_r²SCAN_ohm": 28.4, "specific_resistance_if_the_join_scattered_every_electron_at_random_from_r²SCAN's_leads_fOhm_m2": 1.34, "spin": "r²SCAN's resistance is with spin, and with moments of up to 0.8 μB at or near the join. Without spin the same structure has 2.88 fΩ m² (1% more). PBEsol and LDA lost those moments, which may be an artefact of r²SCAN, so the value without spin is the one to compare across methods.", "r²SCAN_without_spin": {"specific_resistance_fOhm_m2": 2.88, "conductance_per_fOhm_m2": 0.2366, "perfect_crystal's_ballistic_conductance_per_fOhm_m2": {"lower Ti": 0.687, "upper W": 0.811}, "percent_of_channels_reflected": {"lower Ti": 65.6, "upper W": 70.8}, "percent_that_must_reflect_for_want_of_a_channel_at_the_same_wavevector_of_this_cell": {"lower Ti": 9.0, "upper W": 23.0}, "change_in_the_resistance_on_every_other_k_point_percent": -3.1, "doubts": ["Some of these results are doubtful; see the notes after them."], "notes_on_the_results": {"doubts": ["In r²SCAN: a crystal's potential in the slab strays from its bulk's by over 0.15 eV somewhere, so the slab may be too short."]}}}, "adhesion": {"lower Ti | upper W": {"work_of_adhesion_J_m2": {"r²SCAN": 5.22, "PBEsol": 5.53, "RPBE": 4.63}, "work_functions_of_the_parted_faces_in_r²SCAN_eV": {"lower half": 4.01, "upper half": 4.85}}}, "with_copper_for_comparison": {"Ti(0001) | Cu(111)": {"specific_resistance_fOhm_m2": {"r²SCAN": 4.8, "PBEsol": 4.22, "LAK": 5.12}, "work_of_adhesion_J_m2": {"r²SCAN": 3.36, "PBEsol": 3.66, "RPBE": 2.77}}, "Cu(111) | W(110)": {"specific_resistance_fOhm_m2": {"r²SCAN": 3.02, "PBEsol": 2.52, "LAK": 4.1, "PBEsol+SOC": 2.96}, "work_of_adhesion_J_m2": {"r²SCAN": 3.84, "PBEsol": 4.06, "RPBE": 3.1}}}, "bonds_and_charges_in_r²SCAN": {"lower Ti | upper W": {"spacing_of_the_two_first_layers_A": 2.26, "their_ranges_of_heights_A": [0.1, 0.04], "pairs_of_the_two_materials": {"Ti-W": {"shortest_A": 2.7, "within_3.48_A": {"per_nm2": 56.9, "mean_A": 2.97}}}, "atoms_at_the_interface": {"lower Ti": {"Ti": {"atoms": 15, "mean_hirshfeld_moment_muB": 0.29}}, "upper W": {"W": {"atoms": 15, "mean_hirshfeld_moment_muB": 0.01}}}}, "the leads' deeper relaxed planes": {"lower Ti": {"Ti": {"atoms": 28, "mean_hirshfeld_moment_muB": 0.03}}, "upper W": {"W": {"atoms": 30, "mean_hirshfeld_moment_muB": 0.0}}}}, "notes": ["In r²SCAN, PBEsol and LDA: a crystal's potential in the slab strays from its bulk's by over 0.15 eV somewhere, so the slab may be too short.", "In PBEsol and LDA: some or all of the moments that the run started with faded.", "The largest moment between the leads is 0.8 μB in r²SCAN, 0.0 μB in PBEsol and 0.0 μB in LDA.", "r²SCAN found moments of up to 1.6 μB in the stack and 1.5 μB in the lower half, counting the slab's far faces.", "PBEsol found moments of up to 0.8 μB in the stack and 0.8 μB in the lower half, counting the slab's far faces.", "RPBE found moments of up to 1.2 μB in the stack and 1.2 μB in the lower half, counting the slab's far faces."], "structure": {"about": "The relaxed slab. Its first 28 atoms and its next 30 are perfect crystal, which the lower and the upper lead continue.", "cell_A": [[7.7648, 0.0, 0.0], [0.0, 13.5876, 0.0], [0.0, 0.0, 34.0]], "atoms_A": [["Ti", 0.008, -0.005, 8.81], ["Ti", 0.562, 2.907, 8.81], ["Ti", 1.117, 5.818, 8.81], ["Ti", 1.672, 8.73, 8.81], ["Ti", 2.226, 11.641, 8.81], ["Ti", 2.781, 0.965, 8.81], ["Ti", 3.336, 3.877, 8.81], ["Ti", 3.89, 6.789, 8.81], ["Ti", 4.445, 9.7, 8.81], ["Ti", 5.0, 12.612, 8.81], ["Ti", 5.554, 1.936, 8.81], ["Ti", 6.109, 4.848, 8.81], ["Ti", 6.663, 7.759, 8.81], ["Ti", 7.218, 10.671, 8.81], ["Ti", 0.547, 11.975, 6.5], ["Ti", 1.101, 1.299, 6.5], ["Ti", 1.656, 4.211, 6.5], ["Ti", 2.211, 7.122, 6.5], ["Ti", 2.765, 10.034, 6.5], ["Ti", 3.32, 12.946, 6.5], ["Ti", 3.875, 2.27, 6.5], ["Ti", 4.429, 5.181, 6.5], ["Ti", 4.984, 8.093, 6.5], ["Ti", 5.538, 11.005, 6.5], ["Ti", 6.093, 0.329, 6.5], ["Ti", 6.648, 3.24, 6.5], ["Ti", 7.202, 6.152, 6.5], ["Ti", 7.757, 9.064, 6.5], ["W", 6.138, 8.754, 24.907], ["W", 0.961, 9.659, 24.907], ["W", 3.55, 10.565, 24.907], ["W", 6.138, 11.471, 24.907], ["W", 0.961, 12.377, 24.907], ["W", 3.55, 13.283, 24.907], ["W", 6.138, 0.601, 24.907], ["W", 0.961, 1.507, 24.907], ["W", 3.55, 2.413, 24.907], ["W", 6.138, 3.319, 24.907], ["W", 0.961, 4.224, 24.907], ["W", 3.55, 5.13, 24.907], ["W", 6.138, 6.036, 24.907], ["W", 0.961, 6.942, 24.907], ["W", 3.55, 7.848, 24.907], ["W", 4.844, 9.659, 27.156], ["W", 7.432, 10.565, 27.156], ["W", 2.255, 11.471, 27.156], ["W", 4.844, 12.377, 27.156], ["W", 7.432, 13.283, 27.156], ["W", 2.255, 0.601, 27.156], ["W", 4.844, 1.507, 27.156], ["W", 7.432, 2.413, 27.156], ["W", 2.255, 3.319, 27.156], ["W", 4.844, 4.224, 27.156], ["W", 7.432, 5.13, 27.156], ["W", 2.255, 6.036, 27.156], ["W", 4.844, 6.942, 27.156], ["W", 7.432, 7.848, 27.156], ["W", 2.255, 8.754, 27.156], ["Ti", 7.742, 13.567, 13.493], ["Ti", 0.446, 2.858, 13.485], ["Ti", 1.143, 5.799, 13.397], ["Ti", 1.77, 8.725, 13.499], ["Ti", 2.274, 11.629, 13.494], ["Ti", 2.718, 0.935, 13.483], ["Ti", 3.223, 3.806, 13.471], ["Ti", 3.973, 6.795, 13.428], ["Ti", 4.53, 9.701, 13.494], ["Ti", 5.011, 12.608, 13.508], ["Ti", 5.463, 1.903, 13.475], ["Ti", 6.048, 4.789, 13.428], ["Ti", 6.765, 7.764, 13.461], ["Ti", 7.283, 10.657, 13.49], ["Ti", 0.566, 11.994, 11.196], ["Ti", 1.083, 1.302, 11.186], ["Ti", 1.615, 4.178, 11.189], ["Ti", 2.21, 7.153, 11.196], ["Ti", 2.786, 10.04, 11.21], ["Ti", 3.332, 12.953, 11.194], ["Ti", 3.851, 2.268, 11.174], ["Ti", 4.374, 5.156, 11.205], ["Ti", 5.013, 8.117, 11.203], ["Ti", 5.556, 11.027, 11.207], ["Ti", 6.086, 0.332, 11.188], ["Ti", 6.62, 3.225, 11.174], ["Ti", 7.162, 6.154, 11.204], ["Ti", 0.027, 9.071, 11.209], ["W", 0.961, 6.936, 20.422], ["W", 3.547, 7.843, 20.424], ["W", 6.133, 8.75, 20.426], ["W", 0.954, 9.657, 20.426], ["W", 3.542, 10.565, 20.425], ["W", 6.132, 11.472, 20.42], ["W", 0.957, 12.379, 20.414], ["W", 3.549, 13.286, 20.41], ["W", 6.142, 0.604, 20.406], ["W", 0.968, 1.508, 20.404], ["W", 3.558, 2.414, 20.403], ["W", 6.146, 3.318, 20.405], ["W", 0.969, 4.221, 20.41], ["W", 3.555, 5.127, 20.413], ["W", 6.14, 6.031, 20.419], ["W", 7.43, 7.846, 22.658], ["W", 2.253, 8.752, 22.659], ["W", 4.841, 9.659, 22.658], ["W", 7.43, 10.566, 22.658], ["W", 2.254, 11.473, 22.656], ["W", 4.844, 12.379, 22.655], ["W", 7.433, 13.285, 22.653], ["W", 2.257, 0.603, 22.652], ["W", 4.846, 1.508, 22.651], ["W", 7.435, 2.413, 22.651], ["W", 2.258, 3.317, 22.651], ["W", 4.845, 4.222, 22.653], ["W", 7.433, 5.127, 22.654], ["W", 2.256, 6.033, 22.655], ["W", 4.843, 6.939, 22.657], ["Ti", 0.9, 12.324, 15.904], ["Ti", 3.525, 13.236, 15.903], ["Ti", 1.03, 1.48, 15.88], ["Ti", 3.676, 2.389, 15.874], ["Ti", 6.295, 3.313, 15.885], ["Ti", 1.108, 4.241, 15.899], ["Ti", 3.645, 5.166, 15.9], ["Ti", 6.16, 6.089, 15.913], ["Ti", 0.936, 6.977, 15.939], ["Ti", 3.463, 7.914, 15.934], ["Ti", 6.033, 8.811, 15.94], ["Ti", 0.888, 9.649, 15.977], ["Ti", 3.477, 10.565, 15.955], ["Ti", 6.047, 11.461, 15.95], ["Ti", 6.147, 0.574, 15.884], ["W", 7.402, 10.565, 18.192], ["W", 2.234, 11.472, 18.186], ["W", 4.833, 12.38, 18.185], ["W", 7.435, 13.284, 18.17], ["W", 2.271, 0.6, 18.165], ["W", 4.873, 1.507, 18.16], ["W", 7.472, 2.411, 18.16], ["W", 2.3, 3.316, 18.16], ["W", 4.883, 4.225, 18.162], ["W", 7.455, 5.127, 18.17], ["W", 2.261, 6.031, 18.177], ["W", 4.829, 6.942, 18.182], ["W", 7.403, 7.842, 18.192], ["W", 2.222, 8.748, 18.197], ["W", 4.81, 9.659, 18.196]]}, "run_times": ["r²SCAN relaxation of a bulk crystal, in our DFT code, 2 runs (1 to 2 atoms): 5 s each on 8 vCPUs (AMD EPYC).", "r²SCAN relaxation of the bulk crystals on their common plane lattice, in our DFT code (2 atoms): 43 s on 16 vCPUs (Intel Xeon 6975P-C).", "search for the stack's forms with the learned potentials PET-MAD-XS and PET-MAD, 2 runs (146 atoms): 677 to 850 s each on 16 vCPUs (AMD EPYC, Intel Xeon).", "r²SCAN relaxation of the stack, in our DFT code, 2 runs (145 to 146 atoms): 580 to 705 s each on 32 vCPUs (AMD EPYC, Intel Xeon).", "r²SCAN single point of a strained bulk crystal, in our DFT code (2 atoms): 49 s on 16 vCPUs (AMD EPYC).", "r²SCAN single point, in our DFT code (146 atoms): 7,120 s on 32 vCPUs (AMD EPYC).", "r²SCAN relaxation of the stack, in our DFT code (146 atoms): 154 s on one H100.", "r²SCAN single point, in our DFT code (146 atoms): 292 s on one H100.", "r²SCAN relaxation of one of the parted halves, in our DFT code, 3 runs (70 to 75 atoms): 159 to 566 s each on 16 vCPUs (Intel Xeon).", "r²SCAN single point, in our DFT code, 3 runs (70 to 75 atoms): 966 to 4,080 s each on 16 vCPUs (AMD EPYC, Intel Xeon).", "PBEsol relaxation of a bulk crystal, in our DFT code (2 atoms): 9 s on 16 vCPUs (AMD EPYC).", "PBEsol relaxation of a bulk crystal, in our DFT code (1 atoms): 4 s on 8 vCPUs (AMD EPYC).", "PBEsol single point, in our DFT code (70 atoms): 2,375 s on 16 vCPUs (AMD EPYC).", "RPBE relaxation of a bulk crystal, in our DFT code (2 atoms): 10 s on 16 vCPUs (AMD EPYC).", "RPBE relaxation of a bulk crystal, in our DFT code (1 atoms): 5 s on 8 vCPUs (AMD EPYC).", "RPBE single point, in our DFT code, 2 runs (70 to 75 atoms): 363 to 874 s each on 16 vCPUs (AMD EPYC, Intel Xeon).", "PBEsol single point, in our DFT code, in which at least one calculation stopped for want of memory: 345 s on 16 vCPUs (AMD EPYC).", "PBEsol single point, in our DFT code, 2 runs (75 to 146 atoms): 20 to 66 s each on one H100.", "RPBE single point, in our DFT code (146 atoms): 43 s on one H100.", "PBEsol single point of a strained bulk crystal, in our DFT code (2 atoms): 30 s on 16 vCPUs (AMD EPYC).", "RPBE single point of a strained bulk crystal, in our DFT code (2 atoms): 65 s on 16 vCPUs (Intel Xeon).", "r²SCAN transmission in our DFT code, 2 runs (291 atoms): 240 to 611 s each on one H100.", "PBEsol transmission in our DFT code (291 atoms): 484 s on one H100.", "LDA transmission in our DFT code (291 atoms): 469 s on one H100."]}